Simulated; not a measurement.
{"formula": "Hf4Ge2CN", "space_group": "P-3m1", "property": "optical response and colour of a metal", "method": {"name": "r²SCAN", "program": "dft", "known_error": "In our tests on 21 metals, its reflectance near 633 nm missed the measured one by 4 percentage points in the median, but by 19 to 28 in copper, TiN and AuAl₂, and in an earlier test by 38 in VN."}, "notes": ["The spectrum is that of independent particles, without local fields or spin–orbit coupling. The free electrons' damping isn't calculated, but taken as 0.1 eV. The transitions between bands are smeared by 0.1 eV, and their lifetimes, which would smooth peaks and dips, are left out.", "A reflectance is a flat surface's at normal incidence, and the colour is that of its mirror reflection in daylight. They and ε are means over polarisations. The film is free-standing and has that mean ε, and the sunlight is AM1.5G. The sphere is far smaller than the wavelength, and a value for a range is a mean over photon energy. The dip is the lowest clear local minimum from 390 to 750 nm, and its place is only rough.", "The lowest plasmon is taken as the first energy at which ε₁ rises through zero with an ε₂ under 2, or under 5 if that zero is sharp. The strongest peak of energy loss can lie far higher. Over 8 eV ε₁ often grazes zero, so the plasmon can be many eV wide, and another zero could have counted. Its energy hasn't been tested against measurement."], "values": {"unscreened_plasma_energy_of_free_electrons_eV": 5.46, "least_unscreened_plasma_energy_over_polarisations_eV": 4.01, "polarisation_of_plasmon_and_onset": "across c", "lowest_plasmon_eV": 19.53, "interband_onset_eV": null, "reflectance_percent": {"450 nm": 52, "550 nm": 49, "633 nm": 52, "650 nm": 52}, "permittivity_at_633_nm": {"ε1": -0.84, "ε2": 17}, "dip_in_reflectance": {"wavelength_nm": 540, "reflectance_percent": 49}, "interband_ε2": {"0.5 eV": 46, "0.75 eV": 35, "1 eV": 26, "1.25 eV": 22, "1.5 eV": 19, "2 eV": 17, "3 eV": 15, "5 eV": 7.8}, "plasmonic_quality_−ε1/ε2_at_633_nm": 0.05, "colour_CIELAB": {"L*": 76, "a*": 2, "b*": -2, "C*": 3}, "sunlight_absorbed_by_an_opaque_piece_percent": 41, "daylight_through_a_10_nm_film_percent": 27, "width_of_hyperbolic_range_eV": 0.0, "absorption_of_a_small_sphere_in_water_um2_per_um3": {"400 to 700 nm": 14, "700 to 1350 nm": 6.2}, "mean_interband_ε2_from_800_to_2500_nm": 28}, "structure": {"cell": {"a": 3.263, "c": 13.437}, "sites": [["Hf", "2d", "1/3", "2/3", 0.094], ["Hf", "2d", "1/3", "2/3", 0.4079], ["Ge", "2d", "1/3", "2/3", 0.7485], ["C", "1a", 0, 0, 0], ["N", "1b", 0, 0, 0.5]], "relaxed_in": "r²SCAN", "starting_structure": "a calculated one from the Open Quantum Materials Database"}, "ground_state": {"method": "r²SCAN", "program": "dft", "energy_above_hull_meV_per_atom": 94, "magnetic_order": "none"}, "notes_on_the_results": {"notes": ["The free electrons' plasma energy is 5.46 eV (6.1 across c and 4.0 along c). The plasmon is given for light polarised across c, where the crystal conducts best. That polarisation's ε₁ first rises through zero at 6.42 eV, but with an ε₂ of 5.2 that is too damped to count as a plasmon. The lowest zero that is sharp, or has little loss, is the plasmon at 19.53 eV.", "For light polarised across c, the ε₂ of the transitions between bands is already over 1 at 0.3 eV, the lowest energy that is looked at, so no onset is given. A clear window, in which it stays under 1 just above the plasmon, is looked for only where the plasmon lies under 5 eV.", "At 633 nm, by axis, ε is −3.3 + 20i across c and 4.0 + 13i along c. Depending on the polarisation, it reflects 57% across c and 42% along c, a contrast of 15 points.", "The absorption of a small sphere of it in water has no strong, clear peak between 0.5 and 5 eV, but rises to 57 μm² per μm³ by 5 eV. The sphere's plasmon needs ε₁ near −3.5 and a small ε₂.", "From 1.42 eV to 3.84 eV, ε₁ is negative for one polarisation and positive for another, and that is the widest of several such stretches. But to count as hyperbolic it has to be larger in size than ε₂ in both, and no such range is 0.05 eV wide. Within that stretch it comes nearest at 2.97 eV, where ε is −5.2 + 14i across c and 6.1 + 16i along c."]}, "run_times": {"this_property": ["r²SCAN single point with independent-particle optics (8 atoms, 676 k-points, 130 bands, k·p interpolation between the k-points): 76 s on 4 vCPUs (AMD EPYC)."]}}